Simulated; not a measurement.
{"property": "hyperfine couplings of a paramagnetic defect, as ESR and ENDOR would see them", "host": "Hf₀.₅Zr₀.₅O₂ in hafnia's polar orthorhombic form, with Hf and Zr in alternate (001) planes", "formula": "HfZrO4", "defect": "Al on a site of Zr next to C on a site of O", "symbol": "Al_Zr–C_O", "charge": 0, "spin_S": "1/2", "lies_on": "site 1 of O's 4 kinds (1 Hf and 2 Zr at a mean 2.11 Å in the crystal)", "method": "Every coupling is calculated by DFT, and not measured, in the plane-wave PAW program VASP 6.6.1 (a patched build), with the tensors as in Szász, Hornos, Marsman and Gali (Phys. Rev. B 88, 075202). Each is under its method's name: the screened hybrid HSE06; DD-PBE0, an unscreened hybrid with a share of 1/ε∞ = 0.205 of exact exchange (with ε∞ from r²SCAN in our DFT code); the meta-GGA r²SCAN; or the GGA PBEsol. With less exact exchange a trapped carrier tends to spread further. The cell has 144 sites, on r²SCAN's lattice from our DFT code, with the Γ point alone, a cutoff of 400 eV and the PAW files Al_GW, C, Hf_sv, O and Zr_sv_GW. The starting structure and the spin came from an earlier search over sites, shapes and spins, in r²SCAN and HSE06 in our DFT code. HSE06 relaxed it at that spin, aiming at forces under 0.05 eV/Å. Each method was then made self-consistent at that one structure and spin, from HSE06's orbitals. The contact term includes VASP's perturbative term for the core's polarisation at C and O, which VASP finds with a GGA's potential in every method. It leaves out the frozen core's polarisation at Al, Hf and Zr. No quadrupole coupling is given for Hf, as the field gradient there depends too much on the PAW file or on spin–orbit coupling. The calculation is scalar-relativistic, with no spin–orbit coupling, and so has no g shift and no orbital term. It has no vibrations either. Nuclear spins, moments and abundances are from EasySpin's table, after Stone (IAEA INDC(NDS)-0658 and 0650).", "lab_check": "For nuclei other than transition-metal guests' own, the method passed its check against 73 measured couplings of 45 centres: HSE06's median error in a coupling's size was 7%, with 65 within 30%. DD-PBE0's was 7%, r²SCAN's 10% and PBEsol's 19%. HSE06's median error in 16 measured quadrupole couplings' sizes was 8%, and 58 of 71 centres had the point group of their source's model. Signs weren't checked, and many of the measured values were read from abstracts or from others' tables. Another 8 measured centres have no finished calculation.", "known_error": "In tests in HSE06 on a few centres, the largest coupling of the atom with the most spin changed by up to 7% in a cell twice as large (5 centres, in SiC, AlN, Si₃N₄ and HfO₂), by up to 3% with a higher cutoff and finer grids (9 centres), and by under 1% when relaxed further (10). In the first two of those tests, weaker couplings changed by up to 11% and 6%. All of those were at the Γ point. For five more centres in smaller cells of InGaZnO₄, In₂O₃ and ZnO, three of them at a mean-value point, the higher cutoff and finer grids changed none by over 4%. In narrower gaps the spin reaches further, and the errors are larger: for Se⁺ in Si, in PBEsol, 512 sites on a mesh changed the nearest Si's coupling by about 20%, and a weaker one by over a factor of two. Each PAW file was tested on a few small radicals or free ions, against all-electron X2C in PySCF in the same functional, with the coupling's operator by our own code. Each isotope below has VASP's error in a for the worst test with s-like spin, and for the worst with pure p or d spin, whose a comes from polarisation alone, where there was such a test. Those errors are percentages of the all-electron HSE06 value, and a positive one lies on the side away from zero. With p or d spin, much of r²SCAN's and PBEsol's difference from HSE06 in a is this error in the core's treatment, so b and the atoms' spins compare the functionals more fairly. The field gradients weren't tested in that way. Quadrupole couplings of B, Zn, Ga, Ge and In may be somewhat off. Searching 61 defects again, with three times the random moves, found a lower state at 7 of their 183 stable charges (4%).", "definitions": "Couplings are for H = S·A·I, with the state's whole spin S, and include the sign of the isotope's magnetic moment. The isotropic part a is the contact term. The axial part b is half of the dipolar principal value of largest size, so an axial tensor has a + 2b along its axis and a − b across it. At g = 2, 28.0 MHz splits a line by 1 mT. Vzz is the electric field gradient's principal value of largest size, and η is |Vxx − Vyy|/|Vzz|. In the methods other than HSE06, b and Vzz are from the principal values whose axes lie nearest to HSE06's. An atom's spin is the net spin, in electrons, of all the space that is nearer to it than to any other atom, so a vacancy's is shared among its neighbours. The parts by angular momentum are those within its PAW sphere, which misses much of a diffuse orbital and can take in some of a neighbour's. Places are in Å from the defect's middle. They and the axes are in the Cartesian frame of the primitive cell below. A small v is a vacancy.", "notes": ["The quadrupole coupling of Al may be somewhat too small, through its PAW file.", "A small a of Zr is rough, and wasn't used in finding the point group. The couplings were calculated with VASP's fine grid doubled. "], "structure_in_HSE06": {"in_words": "One Al lies 0.68 Å from a 7-fold site of Zr, with 3 O at 1.77 to 1.85 Å and 1 C at 1.94 Å. One C lies between the sites, with 1 O at 1.48 Å, 1 Al at 1.94 Å and 1 Hf at 2.31 Å. A 3-fold site of O is empty, 2.37 Å from the Al and 1.03 Å from the C. Those two atoms are 1.94 Å apart.", "atoms_as_element_x_y_z_spin": ["Al -0.23 1.00 0.95 0.01", "C -0.34 -0.27 -0.51 0.76", "O -1.81 -0.23 -0.63 0.06", "O 1.11 1.97 1.57 0.00", "O -0.82 0.00 2.34 0.02", "O -1.48 2.24 1.52 0.00", "Hf -0.03 -1.68 -2.31 0.00", "Zr 2.44 -1.74 0.34 0.01", "O 1.32 -2.89 -0.98 0.01", "O 3.09 -0.03 -0.46 0.00", "O -0.93 -0.08 -3.17 0.03", "O 1.74 -0.68 2.05 0.01", "O -1.32 -2.80 -1.01 0.02", "O 1.73 -0.68 -2.96 0.00", "O -1.46 2.44 -1.09 0.01", "O 1.45 2.15 -1.09 0.02"]}, "spin_on_all_atoms_by_element": {"HSE06": {"Al": 0.01, "C": 0.76, "Hf": 0.01, "O": 0.2, "Zr": 0.02}, "DD-PBE0": {"Al": 0.01, "C": 0.75, "Hf": 0.01, "O": 0.2, "Zr": 0.02}, "r²SCAN": {"Al": 0.01, "C": 0.75, "Hf": 0.01, "O": 0.2, "Zr": 0.02}, "PBEsol": {"Al": 0.01, "C": 0.7, "Hf": 0.03, "O": 0.23, "Zr": 0.03}}, "isotopes": {"¹³C": {"I": "1/2", "γ/2π_MHz/T": 10.708, "natural_abundance_percent": 1.07, "tests_on_radicals": {"with s-like spin": {"all_electron_a_in_HSE06_MHz": 288, "VASP's_error_percent": {"HSE06": 1, "r²SCAN": 9, "PBEsol": 5}}, "with pure p spin": {"all_electron_a_in_HSE06_MHz": 83.2, "VASP's_error_percent": {"HSE06": 5, "r²SCAN": 40, "PBEsol": 19}}, "VASP's_error_in_b_in_HSE06_percent": 3}}, "²⁷Al": {"I": "5/2", "γ/2π_MHz/T": 11.103, "Q_barn": 0.1466, "natural_abundance_percent": 100.0, "tests_on_radicals": {"with s-like spin": {"all_electron_a_in_HSE06_MHz": 640, "VASP's_error_percent": {"HSE06": -1, "r²SCAN": -5, "PBEsol": 0}}, "with pure p spin": {"all_electron_a_in_HSE06_MHz": -118, "VASP's_error_percent": {"HSE06": 4, "r²SCAN": 11, "PBEsol": -4}}, "VASP's_error_in_b_in_HSE06_percent": 0}}, "¹⁷⁷Hf": {"I": "7/2", "γ/2π_MHz/T": 1.728, "Q_barn": 3.37, "natural_abundance_percent": 18.6, "tests_on_radicals": {"with pure d spin": "none", "with s-like spin": {"all_electron_a_in_HSE06_MHz": 511, "VASP's_error_percent": {"HSE06": 10, "r²SCAN": 10, "PBEsol": 12}}, "VASP's_error_in_b_in_HSE06_percent": -7}}, "¹⁷O": {"I": "5/2", "γ/2π_MHz/T": -5.774, "Q_barn": -0.0256, "natural_abundance_percent": 0.038, "tests_on_radicals": {"with s-like spin": {"all_electron_a_in_HSE06_MHz": -275, "VASP's_error_percent": {"HSE06": 3, "r²SCAN": 15, "PBEsol": 6}}, "with pure p spin": {"all_electron_a_in_HSE06_MHz": -58.8, "VASP's_error_percent": {"HSE06": 5, "r²SCAN": 69, "PBEsol": 19}}, "VASP's_error_in_b_in_HSE06_percent": 2}}, "⁹¹Zr": {"I": "5/2", "γ/2π_MHz/T": -3.975, "Q_barn": -0.176, "natural_abundance_percent": 11.22, "tests_on_radicals": {"with pure d spin": {"all_electron_a_in_HSE06_MHz": 241, "VASP's_error_percent": {"HSE06": 16, "r²SCAN": 58}}, "with s-like spin": {"all_electron_a_in_HSE06_MHz": -255, "VASP's_error_percent": {"HSE06": -12, "r²SCAN": -9, "PBEsol": -10}}, "VASP's_error_in_b_in_HSE06_percent": 0}}}, "about_the_shells": "No symmetry was imposed on the runs. The approximate point group has those of the crystal's operations that keep the nearby atoms within 0.07 Å (0.2 Å in a flexible network, if its bonds match), and the main spins and their couplings within 15%, in HSE06 or on a mesh if one was run. Spins and tensors are averaged over it, since the supercell and its k-point often have less symmetry than the defect. Where they split like nuclei by more than that, the group found is too low. A shell is the nuclei of one element that lie about as far from the defect's middle and whose principal values match within about 5% of the largest, by symmetry or by chance. Its values are their mean, and its place, neighbours and axis are those of one of them. Only the defect's own atoms, those with the most spin and the most strongly coupled are given, and none that lies nearly as close to the defect's image in the next cell. The values are for one frozen structure, whose spin can be gathered on fewer atoms than ESR finds. A real centre that hops or tunnels between like distortions shows their average, and one on another of the host's sites may differ.", "approximate_point_group": "C1", "shells": [{"nucleus": "¹³C", "count": 1, "role": "the defect's own and the one with the most spin in HSE06", "place_Å": "-0.34 -0.27 -0.51", "neighbours": "1 O at 1.48 Å, 1 Al at 1.94 Å and 1 Hf at 2.31 Å", "spin_on_each_atom": {"HSE06": 0.756, "DD-PBE0": 0.749, "r²SCAN": 0.751, "PBEsol": 0.698}, "spin_in_its_sphere_in_HSE06": {"s": 0.024, "p": 0.365}, "isotropic_a_MHz": {"HSE06": 83.4, "DD-PBE0": 80.2, "r²SCAN": 154, "PBEsol": 66.3}, "core's_part_of_a_in_HSE06_MHz": -77.6, "axial_b_MHz": {"HSE06": 67.9, "DD-PBE0": 67.5, "r²SCAN": 69.9, "PBEsol": 62.1}, "principal_values_in_HSE06_MHz": [219, 18.1, 12.9], "axis_of_b_in_HSE06": "0.09 0.71 -0.70"}, {"nucleus": "²⁷Al", "count": 1, "role": "the defect's own", "place_Å": "-0.23 1.00 0.95", "from_the_nearest_atom_with_the_most_spin_Å": 1.94, "neighbours": "3 O at 1.77 to 1.85 Å and 1 C at 1.94 Å", "spin_on_each_atom": {"HSE06": 0.012, "DD-PBE0": 0.013, "r²SCAN": 0.009, "PBEsol": 0.014}, "spin_in_its_sphere_in_HSE06": {"s": -0.005, "p": -0.001, "d": 0.005}, "isotropic_a_MHz": {"HSE06": -50.4, "DD-PBE0": -48.9, "r²SCAN": -54.4, "PBEsol": -43.5}, "axial_b_MHz": {"HSE06": 1.94, "DD-PBE0": 1.92, "r²SCAN": 1.96, "PBEsol": 1.8}, "principal_values_in_HSE06_MHz": [-53.3, -51.3, -46.5], "axis_of_b_in_HSE06": "-0.09 0.73 -0.68", "quadrupole_coupling_eQVzz/h_MHz": {"HSE06": -19.0, "DD-PBE0": -18.9, "r²SCAN": -18.4, "PBEsol": -18.0}, "η_in_HSE06": 0.61}, {"nucleus": "¹⁷⁷Hf", "count": 1, "place_Å": "-0.03 -1.68 -2.31", "from_the_nearest_atom_with_the_most_spin_Å": 2.31, "neighbours": "7 O at 2.03 to 2.84 Å and 1 C at 2.31 Å", "spin_on_each_atom": {"HSE06": -0.001, "DD-PBE0": 0.0, "r²SCAN": -0.004, "PBEsol": 0.004}, "spin_in_its_sphere_in_HSE06": {"s": -0.001, "d": -0.003}, "isotropic_a_MHz": {"HSE06": -27.0, "DD-PBE0": -26.1, "r²SCAN": -31.8, "PBEsol": -21.7}, "axial_b_MHz": {"HSE06": 0.5, "DD-PBE0": 0.5, "r²SCAN": 0.43, "PBEsol": 0.47}, "principal_values_in_HSE06_MHz": [-27.9, -27.1, -26.0]}, {"nucleus": "¹⁷O", "count": 1, "place_Å": "-1.81 -0.23 -0.63", "from_the_nearest_atom_with_the_most_spin_Å": 1.48, "neighbours": "1 C at 1.48 Å, 1 Zr at 2.11 Å and 2 Hf at 2.21 to 2.84 Å", "spin_on_each_atom": {"HSE06": 0.062, "DD-PBE0": 0.063, "r²SCAN": 0.066, "PBEsol": 0.068}, "spin_in_its_sphere_in_HSE06": {"s": 0.001, "p": 0.037}, "isotropic_a_MHz": {"HSE06": -5.14, "DD-PBE0": -4.58, "r²SCAN": -16.7, "PBEsol": -0.5}, "core's_part_of_a_in_HSE06_MHz": 7.27, "axial_b_MHz": {"HSE06": -10.6, "DD-PBE0": -10.6, "r²SCAN": -9.86, "PBEsol": -10.9}, "principal_values_in_HSE06_MHz": [-26.3, 6.47, 4.42], "axis_of_b_in_HSE06": "0.15 0.71 -0.68", "quadrupole_coupling_eQVzz/h_MHz": {"HSE06": -7.32, "DD-PBE0": -7.27, "r²SCAN": -7.27, "PBEsol": -6.82}, "η_in_HSE06": 0.6}, {"nucleus": "¹⁷⁷Hf", "count": 1, "place_Å": "-2.53 1.04 -2.29", "from_the_nearest_atom_with_the_most_spin_Å": 3.11, "neighbours": "7 O at 2.09 to 2.24 Å", "spin_on_each_atom": {"HSE06": 0.008, "DD-PBE0": 0.008, "r²SCAN": 0.009, "PBEsol": 0.01}, "spin_in_its_sphere_in_HSE06": {"s": 0.001, "p": 0.001, "d": 0.007}, "isotropic_a_MHz": {"HSE06": 21.4, "DD-PBE0": 22.0, "r²SCAN": 21.9, "PBEsol": 25.5}, "axial_b_MHz": {"HSE06": 1.26, "DD-PBE0": 1.3, "r²SCAN": 1.15, "PBEsol": 1.52}, "principal_values_in_HSE06_MHz": [23.9, 20.2, 20.0], "axis_of_b_in_HSE06": "0.21 -0.62 0.76"}, {"nucleus": "¹⁷O", "count": 1, "place_Å": "-0.93 -0.08 -3.17", "from_the_nearest_atom_with_the_most_spin_Å": 2.73, "neighbours": "2 Hf at 2.03 to 2.14 Å and 1 Zr at 2.09 Å", "spin_on_each_atom": {"HSE06": 0.027, "DD-PBE0": 0.028, "r²SCAN": 0.029, "PBEsol": 0.031}, "spin_in_its_sphere_in_HSE06": {"s": 0.001, "p": 0.019}, "isotropic_a_MHz": {"HSE06": -10.5, "DD-PBE0": -10.2, "r²SCAN": -12.1, "PBEsol": -9.11}, "core's_part_of_a_in_HSE06_MHz": 3.15, "axial_b_MHz": {"HSE06": -4.09, "DD-PBE0": -4.15, "r²SCAN": -4.44, "PBEsol": -4.47}, "principal_values_in_HSE06_MHz": [-18.6, -6.47, -6.26], "axis_of_b_in_HSE06": "0.38 0.35 0.85", "quadrupole_coupling_eQVzz/h_MHz": {"HSE06": 1.47, "DD-PBE0": 1.42, "r²SCAN": 1.3, "PBEsol": 1.18}, "η_in_HSE06": 0.3}, {"nucleus": "¹⁷O", "count": 1, "place_Å": "1.45 2.15 -1.09", "from_the_nearest_atom_with_the_most_spin_Å": 3.07, "neighbours": "1 Zr at 2.03 Å and 2 Hf at 2.04 to 2.12 Å", "spin_on_each_atom": {"HSE06": 0.016, "DD-PBE0": 0.016, "r²SCAN": 0.016, "PBEsol": 0.017}, "spin_in_its_sphere_in_HSE06": {"s": 0.001, "p": 0.008}, "isotropic_a_MHz": {"HSE06": -10.0, "DD-PBE0": -9.97, "r²SCAN": -11.0, "PBEsol": -9.82}, "core's_part_of_a_in_HSE06_MHz": 1.16, "axial_b_MHz": {"HSE06": -1.83, "DD-PBE0": -1.85, "r²SCAN": -1.98, "PBEsol": -1.9}, "principal_values_in_HSE06_MHz": [-13.7, -8.19, -8.16], "axis_of_b_in_HSE06": "0.67 0.73 -0.13", "quadrupole_coupling_eQVzz/h_MHz": {"HSE06": -0.61, "DD-PBE0": -0.62, "r²SCAN": -0.68, "PBEsol": -0.7}, "η_in_HSE06": 0.9}, {"nucleus": "⁹¹Zr", "count": 1, "place_Å": "-2.92 -1.78 0.29", "from_the_nearest_atom_with_the_most_spin_Å": 3.09, "neighbours": "7 O at 2.11 to 2.29 Å", "spin_on_each_atom": {"HSE06": 0.009, "DD-PBE0": 0.01, "r²SCAN": 0.01, "PBEsol": 0.012}, "spin_in_its_sphere_in_HSE06": {"s": 0.003, "d": 0.007}, "isotropic_a_MHz": {"HSE06": -11.2, "DD-PBE0": -11.9, "r²SCAN": -10.4, "PBEsol": -14.2}, "axial_b_MHz": {"HSE06": -1.22, "DD-PBE0": -1.25, "r²SCAN": -1.13, "PBEsol": -1.47}, "principal_values_in_HSE06_MHz": [-13.6, -10.2, -9.77], "axis_of_b_in_HSE06": "0.37 0.74 -0.57", "quadrupole_coupling_eQVzz/h_MHz": {"HSE06": 15.6, "DD-PBE0": 15.6, "r²SCAN": 15.2, "PBEsol": 15.5}, "η_in_HSE06": 0.71}], "agreement_between_methods": {"about": "Each is against HSE06. The overlap is 1 − Σ|s − s′|/Σ(|s| + |s′|) over all atoms, and is 1 where their spins are the same. The counts and the mean are over the shells above that have a principal value of 5 MHz or more in HSE06, and the mean is of the changes' sizes, in the principal value whose axis lies nearest to that of HSE06's largest. DD-PBE0 has nearly HSE06's share of exact exchange in this host, so their agreement is little test.", "DD-PBE0": {"overlap_of_the_atoms'_spins": 0.99, "shells_with_the_same_sign_of_a": "8 of 8", "same_strongest_shell": true, "mean_change_in_the_largest_principal_value_percent": 2}, "r²SCAN": {"overlap_of_the_atoms'_spins": 0.99, "shells_with_the_same_sign_of_a": "8 of 8", "same_strongest_shell": true, "mean_change_in_the_largest_principal_value_percent": 16}, "PBEsol": {"overlap_of_the_atoms'_spins": 0.94, "shells_with_the_same_sign_of_a": "8 of 8", "same_strongest_shell": true, "mean_change_in_the_largest_principal_value_percent": 14}}, "host_crystal": {"space_group": "Pc", "primitive_cell_Å": ["0.0000 5.0511 0.0000", "-0.0077 0.0000 5.0781", "5.2654 0.0000 -0.0080"], "supercell_matrix": [[-2, 1, -1], [1, -2, -1], [-1, -2, 1]], "nearest_image_Å": 12.5}, "run_times": ["a rough start in PBEsol or PBEsol+U, an HSE06 relaxation, and the couplings in HSE06 and then in the three other methods, in VASP (144 atoms): 9,746 s on 16 vCPUs (Intel Xeon)."]}